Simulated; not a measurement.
{"formula": "C24H34CoN2O10", "space_group": "P-1", "property": "band gap and magnetic moments under pressure", "method": {"name": "r²SCAN+rVV10, from cells of slightly less and more volume with the shape and atoms relaxed, at 0 K", "program": "dft", "known_error": "In our tests of r²SCAN on nine mostly stiff crystals without moments, the gap's dE/d ln V was on average 1.0 eV from the measured one and its dE/dP 7 meV per GPa, though a soft crystal's error per GPa can be many times that, and those tests say nothing of a magnet's slopes."}, "notes": ["The remaining notes are on the crystal's structure and ground state.", "Without a U, the gap in r²SCAN+rVV10 of a compound with moments on an open d shell can be several times too narrow.", "r²SCAN+rVV10 can choose the wrong magnetic order, or give one to a crystal that really has none."], "caution": "The crystal's structure or ground state is in some doubt; see the notes after the results.", "values": {"gap_slope_with_pressure_meV_per_GPa": null, "gap_slope_with_log_volume_eV": null, "least_direct_gap_slope_with_log_volume_eV": null, "log_moment_slope_with_log_volume": null, "hydrostatic_bulk_modulus_GPa": null}, "structure": {"cell": {"a": 8.416, "b": 8.574, "c": 9.541, "alpha": 83.43, "beta": 63.4, "gamma": 75.63}, "sites": [["N", "2i", 0.0075, 0.1475, 0.1587], ["H", "2i", -0.0009, 0.2205, 0.8105], ["H", "2i", 0.0502, 0.4628, 0.7719], ["H", "2i", 0.089, 0.6423, 0.9343], ["H", "2i", 0.1025, 0.9528, 0.2697], ["H", "2i", 0.1869, 0.5125, 0.3696], ["H", "2i", 0.1559, 0.1124, 0.4367], ["H", "2i", 0.1471, 0.3633, 0.5177], ["H", "2i", 0.1882, 0.0914, 0.7206], ["H", "2i", 0.2954, 0.3676, 0.8962], ["H", "2i", 0.3262, 0.8277, 0.3105], ["H", "2i", 0.3521, 0.3263, 0.6148], ["H", "2i", 0.3951, 0.8247, 0.7671], ["H", "2i", 0.4126, 0.3662, 0.0894], ["H", "2i", 0.4297, 0.1674, 0.0479], ["H", "2i", 0.469, 0.1049, 0.7681], ["H", "2i", 0.4431, 0.6113, 0.4578], ["H", "2i", 0.4935, 0.4455, 0.8099], ["Co", "1a", 0, 0, 0], ["C", "2i", 0.0151, 0.592, 0.7576], ["C", "2i", 0.0361, 0.6915, 0.8496], ["C", "2i", 0.0559, 0.3405, 0.3485], ["C", "2i", 0.0716, 0.083, 0.2629], ["C", "2i", 0.0878, 0.4422, 0.4469], ["C", "2i", 0.0982, 0.1733, 0.3584], ["C", "2i", 0.3168, 0.7626, 0.0412], ["C", "2i", 0.4205, 0.8267, 0.5544], ["C", "2i", 0.4433, 0.3354, 0.8563], ["C", "2i", 0.4727, 0.7886, 0.2745], ["C", "2i", 0.4972, 0.2826, 0.5842], ["C", "2i", 0.4826, 0.2752, 0.9965], ["O", "2i", 0.1135, 0.1572, 0.8156], ["O", "2i", 0.2102, 0.6948, 0.1549], ["O", "2i", 0.2657, 0.8653, 0.9521], ["O", "2i", 0.3171, 0.9581, 0.5645], ["O", "2i", 0.4687, 0.7629, 0.6661]], "relaxed_in": "r²SCAN+rVV10", "starting_structure": "a measured one from the Crystallography Open Database"}, "ground_state": {"method": "r²SCAN+rVV10", "program": "dft", "energy_above_hull_meV_per_atom": 116, "band_gap_eV": 1.76, "magnetic_order": "ferromagnetic", "kind_of_order_is_decided_in_this_method": false}, "notes_on_the_results": {"notes": ["Under pressure the structure rearranges, with atoms moving by up to 0.13 Å, so the numbers that follow may be far off, and don't count as results. With 2% less and more volume (steps of 0.02 in ln V), and the shape and atoms relaxed, in the same magnetic order, the pressure changes by +0.29 and −0.22 GPa, which is a bulk modulus of 12.8 GPa. Each 1% of volume changes a by 0.39%, b by 0.34% and c by 0.16%, and the angles too. The r²SCAN+rVV10 gap changes by −4 meV when squeezed and by +3 meV when stretched, so dE/d ln V is 0.16 eV and dE/dP is −12.3 meV per GPa. The gap stays direct, so the least direct gap has nearly the same slope. The moments are too weak for a slope, at 0.044 μB per atom. From the squeezed cell to the stretched one, the integral of the spin density's size is 0.044, 0.044 and 0.044 μB per atom.", "The remaining notes are on the crystal's structure and ground state.", "Its volume ends 8% smaller than in the measured structure from which it began. The calculation leaves out thermal and zero-point expansion.", "The magnetic order is undecided, since the lowest states are too close to rank with confidence. The spins lie 8.4 Å or more apart and hardly couple, so they would be paramagnetic at all but the lowest temperatures."]}, "run_times": {"this_property": ["r²SCAN+rVV10 relaxation in a fixed cell, 11 runs (71 atoms, 80 k-points, spin-polarised): from 82 s (1 step) to 5.2 min (9 steps) on 16 vCPUs (AMD EPYC), summing to 47 min.", "r²SCAN+rVV10 single point with band energies, 3 runs (71 atoms, 80 k-points, bands at 66 k-points, spin-polarised): 93 s to 2.2 min each on 16 vCPUs (AMD EPYC), summing to 5.8 min.", "Together these used 14 vCPU-hours."]}}